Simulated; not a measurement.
{"formula": "CdAlSbS", "space_group": "R3m", "property": "shifts of the vibrations at Γ with pressure", "method": {"name": "harmonic modes at Γ, from force constants by displacements in r²SCAN+rVV10, in cells with 2% less and more volume, with the shape and atoms relaxed", "program": "The DFT code, with our own scripts for the modes and their slopes", "known_error": "In our tests on 14 insulators without moments, half of 62 measured slopes, all under 10 cm⁻¹ per GPa, were met within 0.4, and nine in ten within 1.1."}, "notes": ["A Grüneisen parameter is −d ln ν/d ln V, and a slope is that times the frequency over the bulk modulus, both at zero pressure and 0 K.", "Under 50 cm⁻¹ neither a Grüneisen parameter nor a slope counts as a value, since a small error in the forces can change them much.", "In our tests, two codes' Grüneisen parameters differed by up to 0.15 for lines above 170 cm⁻¹, and mostly by up to 0.4 for those from 90 to 150, and none under 90 was compared. For a line near 90 cm⁻¹ that pressure softens fast, they were −5.9 and −4.4.", "Polar modes are taken at their transverse frequencies.", "The values leave out spin–orbit coupling.", "The remaining notes are on the crystal's structure and ground state.", "Without spin–orbit coupling, a narrow gap in r²SCAN+rVV10 of a compound of Sb, Te, Hg or Tl can be too wide as well as too narrow.", "With spin–orbit coupling a gap in r²SCAN+rVV10 is usually too narrow, so it needn't be nearer the real one than the gap without."], "structure": {"cell": {"a": 4.267, "c": 20.548}, "sites": [["Cd", "3a", 0, 0, 0], ["Al", "3a", 0, 0, 0.4883], ["Sb", "3a", 0, 0, 0.8657], ["S", "3a", 0, 0, 0.3769]], "relaxed_in": "r²SCAN+rVV10", "starting_structure": "a calculated one, made by putting other elements into a structure from the Materials Project or the Crystallography Open Database and relaxing it with the learned potential PET-OMat"}, "values": {"highest_mode_slope_cm-1_per_GPa": 7.5, "highest_mode_gruneisen_parameter": 1.04, "least_gruneisen_parameter_of_modes_from_50_cm-1": 0.7, "modes": [{"frequency_cm-1": 48, "symmetry": "E", "allowed_in": "Raman and infrared", "gruneisen_parameter": null, "slope_cm-1_per_GPa": null, "kinetic_energy_and_motion": "Cd 46%, Sb 41%"}, {"frequency_cm-1": 162, "symmetry": "A1", "allowed_in": "Raman and infrared", "gruneisen_parameter": 1.3, "slope_cm-1_per_GPa": 3.6, "kinetic_energy_and_motion": "Cd 62%, Sb 28%"}, {"frequency_cm-1": 208, "symmetry": "E", "allowed_in": "Raman and infrared", "gruneisen_parameter": 2.18, "slope_cm-1_per_GPa": 7.9, "kinetic_energy_and_motion": "S 83%, Cd 15%; stretches Cd–S"}, {"frequency_cm-1": 215, "symmetry": "A1", "allowed_in": "Raman and infrared", "gruneisen_parameter": 0.7, "slope_cm-1_per_GPa": 2.6, "kinetic_energy_and_motion": "S 46%, Sb 31%, Al 23%; shifts AlS groups"}, {"frequency_cm-1": 333, "symmetry": "E", "allowed_in": "Raman and infrared", "gruneisen_parameter": 1.14, "slope_cm-1_per_GPa": 6.6, "kinetic_energy_and_motion": "Al 83%, Sb 17%; stretches Al–Sb"}, {"frequency_cm-1": 413, "symmetry": "A1", "allowed_in": "Raman and infrared", "gruneisen_parameter": 1.04, "slope_cm-1_per_GPa": 7.5, "kinetic_energy_and_motion": "Al 64%, S 36%; stretches Al–S"}], "bulk_modulus_GPa": 58, "percent_change_of_axes_for_1_percent_of_volume": {"a": 0.35, "c": 0.3}}, "ground_state": {"method": "r²SCAN+rVV10", "program": "dft", "energy_above_hull_meV_per_atom": 36, "magnetic_order": "none"}, "notes_on_the_results": {"notes": ["A separate calculation of its harmonic spectrum, by frozen waves, found no imaginary mode at its own wavevectors."]}, "run_times": {"this_property": ["r²SCAN+rVV10 relaxation in a fixed cell, 5 runs (4 atoms, 392 k-points): from 10 s (2 steps) to 16 s (4 steps) on 4 vCPUs (AMD EPYC), summing to 63 s.", "r²SCAN+rVV10 finite-difference Γ-point phonons with their ground state, 4 runs (4 atoms): from 22 s (392 k-points) to 56 s (1,372 k-points) on 16 vCPUs (AMD EPYC), summing to 2.9 min.", "Together these used 51 vCPU-minutes."]}}